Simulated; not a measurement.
{"formula": "Sc12Cu5Bi", "space_group": "Immm", "property": "orbital make-up of the electronic states", "method": {"name": "r²SCAN, with Löwdin's projections of the states", "program": "our DFT code", "known_error": "In our tests on 61 crystals, our DFT code and VASP agreed within 0.05 eV on a centre and 1 point on a share nine times in ten, but another choice of orbitals often changes a share by 10 to 60% of itself, and typically moves a centre by 0.1 eV, or by 0.3 for an early metal's d and 0.7 for a metal's p."}, "notes": ["Our DFT code projects the states on free atoms' orbitals, made orthogonal by Löwdin's method, and our own script averages over energy, so counts and shares are approximate.", "A shell's centre is the mean energy of the middle 80% of its filled states, over all its element's atoms, and its marks are the means around their 10% and 90% points. Its count includes its share of the bonds, so a formally empty shell has one too.", "Energies are from the Fermi level, and states are counted down to −12 eV, or −17 for Sc 3d, Bi 6s and Bi 6p. A shell may have gaps between its marks, so its centre is a mean and needn't be a level. Weight in a distant band can pull a mark far out, and the centre too.", "Densities of states are of both spins, and are converged to about 5%, except beside narrow peaks and in dips. Those at the Fermi level are averaged over about 0.1 eV, so beside a steep edge they take in its tail.", "The rest of the states lies in shells that aren't named, such as most elements' outer s, or in no orbital, as between the atoms. Most metals' empty p shells aren't projected on, so their neighbours' counts and shares take in part of that weight.", "The d shell of Sc is wide enough to take in part of the neighbours' states, so its weight in the filled states and at the Fermi level can be too high.", "These states are calculated without spin–orbit coupling, which would split Bi 6p."], "caution": "The crystal's structure or ground state is in some doubt; see the notes after the results.", "values": {"filled_shells": {"Sc 3d": {"electrons_per_atom": 1.9, "centre_eV": -1.35, "lower_mark_eV": -3.9, "upper_mark_eV": -0.2}, "Cu 3d": {"electrons_per_atom": 9.6, "centre_eV": -3.63, "lower_mark_eV": -4.2, "upper_mark_eV": -3.0}, "Bi 6s": {"electrons_per_atom": 1.7, "centre_eV": -11.8, "lower_mark_eV": -11.8, "upper_mark_eV": -10.1}, "Bi 6p": {"electrons_per_atom": 4.1, "centre_eV": -3.47, "lower_mark_eV": -4.6, "upper_mark_eV": -1.6}}, "states_at_the_fermi_level_per_eV_per_atom": 0.7, "mean_states_per_eV_per_atom_in_ranges_from_the_fermi_level": {"−1.5 to 0 eV": 0.79, "−0.3 to 0 eV": 0.8, "0 to 0.3 eV": 0.85, "0 to 1.5 eV": 1.28}, "shares_at_the_fermi_level_percent": {"Sc 3d": 76, "Cu 3d": 4, "Bi 6p": 1, "the rest": 20}, "states_at_the_fermi_level_per_eV_per_atom_of_its_element": {"Sc 3d": 0.79, "Cu 3d": 0.092, "Bi 6s": 0.012, "Bi 6p": 0.079}}, "structure": {"cell": {"a": 8.89, "b": 8.902, "c": 9.472}, "sites": [["Sc", "8l", 0, 0.2996, 0.3152], ["Sc", "8m", 0.2005, 0, 0.2214], ["Sc", "8n", 0.1787, 0.2792, 0], ["Cu", "2a", 0, 0, 0], ["Cu", "4e", 0.3611, 0, 0], ["Cu", "4j", 0.5, 0, 0.3751], ["Bi", "2c", 0.5, 0.5, 0]], "relaxed_in": "r²SCAN", "starting_structure": "a calculated one from the Alexandria database"}, "ground_state": {"method": "r²SCAN", "program": "our DFT code", "energy_above_hull_meV_per_atom": 39, "magnetic_order": "ferromagnetic", "kind_of_order_is_decided_in_this_method": false}, "notes_on_the_results": {"notes": ["Within 1.5 eV of the Fermi level the density of states, per eV and atom and averaged over about 0.1 eV, is highest (1.62) at +1.20 eV. Within 1.5 eV of the Fermi level it is lowest (0.55) at −0.90 eV.", "The remaining notes are on the crystal's structure and ground state.", "The magnetic order is undecided, since the lowest states are too close to rank with confidence. DFT often gives a metal weak moments that the real one lacks, so this one's may not be real."]}, "run_times": {"this_property": ["Our DFT code, r²SCAN single point with density of states (18 atoms, 6×6×6 k-mesh, 11×11×11 k-mesh for the density of states, spin-polarised): 5.8 min on 16 vCPUs (Intel Xeon)."]}}